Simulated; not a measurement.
{"formula": "Y5MgAg6", "space_group": "Immm", "property": "orbital make-up of the electronic states", "method": {"name": "r²SCAN, with Löwdin's projections of the states", "program": "our DFT code", "known_error": "In our tests on 61 crystals, our DFT code and VASP agreed within 0.05 eV on a centre and 1 point on a share nine times in ten, but another choice of orbitals often changes a share by 10 to 60% of itself, and typically moves a centre by 0.1 eV, or by 0.3 for an early metal's d and 0.7 for a metal's p."}, "notes": ["Our DFT code projects the states on free atoms' orbitals, made orthogonal by Löwdin's method, and our own script averages over energy, so counts and shares are approximate.", "A shell's centre is the mean energy of the middle 80% of its filled states, over all its element's atoms, and its marks are the means around their 10% and 90% points. Its count includes its share of the bonds, so a formally empty shell has one too.", "Energies are from the Fermi level, and states are counted down to −12 eV, or −17 for Y 4d. A shell may have gaps between its marks, so its centre is a mean and needn't be a level. Weight in a distant band can pull a mark far out, and the centre too.", "Densities of states are of both spins, and are converged to about 5%, except beside narrow peaks and in dips. Those at the Fermi level are averaged over about 0.1 eV, so beside a steep edge they take in its tail.", "The rest of the states lies in shells that aren't named, such as most elements' outer s, or in no orbital, as between the atoms. Most metals' empty p shells aren't projected on, so their neighbours' counts and shares take in part of that weight.", "The d shell of Y is wide enough to take in part of the neighbours' states, so its weight in the filled states and at the Fermi level can be too high."], "values": {"filled_shells": {"Y 4d": {"electrons_per_atom": 2.2, "centre_eV": -1.91, "lower_mark_eV": -5.3, "upper_mark_eV": -0.2}, "Ag 4d": {"electrons_per_atom": 9.7, "centre_eV": -5.22, "lower_mark_eV": -5.6, "upper_mark_eV": -4.7}}, "states_at_the_fermi_level_per_eV_per_atom": 0.65, "mean_states_per_eV_per_atom_in_ranges_from_the_fermi_level": {"−1.5 to 0 eV": 0.53, "−0.3 to 0 eV": 0.64, "0 to 0.3 eV": 0.64, "0 to 1.5 eV": 0.74}, "shares_at_the_fermi_level_percent": {"Y 4d": 63, "Ag 4d": 4, "the rest": 33}, "states_at_the_fermi_level_per_eV_per_atom_of_its_element": {"Y 4d": 0.98, "Ag 4d": 0.058}}, "structure": {"cell": {"a": 5.067, "b": 7.161, "c": 15.212}, "sites": [["Y", "2a", 0, 0, 0], ["Y", "4i", 0, 0, 0.3351], ["Y", "4j", 0.5, 0, 0.1693], ["Mg", "2d", 0.5, 0, 0.5], ["Ag", "4h", 0, 0.2489, 0.5], ["Ag", "8l", 0, 0.256, 0.1617]], "relaxed_in": "r²SCAN", "starting_structure": "a calculated one from the Alexandria database"}, "ground_state": {"method": "r²SCAN", "program": "our DFT code", "energy_above_hull_meV_per_atom": 23, "magnetic_order": "none"}, "notes_on_the_results": {"notes": ["Within 1.5 eV of the Fermi level the density of states, per eV and atom and averaged over about 0.1 eV, is highest (1.22) at +0.65 eV. It stays above half of that from −0.42 to +1.18 eV. Within 1.5 eV of the Fermi level it is lowest (0.22) at the lower end of that range."]}, "run_times": {"this_property": ["Our DFT code, r²SCAN single point with density of states (12 atoms, 8×8×8 k-mesh, 14×14×14 k-mesh for the density of states): 71 s on 16 vCPUs (AMD EPYC)."]}}